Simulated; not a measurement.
{"subject": "Segregation of S to the coincidence interface of Cu(111) with Ti-terminated TiN(111)", "series": ["Guests at the coincidence interface of Cu(111) with Ti-terminated TiN(111), in which the guest changes", "S at the interfaces of Cu (fcc), in which the other material or the faces that meet changes"], "method": "Plane-wave PAW r²SCAN, at a cutoff of 510 eV, with no spin–orbit coupling, zero-point energy or entropy. The periodic cell has 147 sites and one guest for every 0.66 nm² of the interface, 8.8 Å from its images. Its size is fixed, and its second interface, whose atoms are held, is 14.7 Å away across the Cu. The learned potential PET-MAD proposed forms at the interface from 47 starts. r²SCAN relaxed 7 of those forms, mostly the likeliest to be lowest. The perfect crystal, in a cell of 108 sites, was searched likewise. The starts had the guest both on sites and in holes, and an atom that it replaces goes to the perfect crystal. A guest beside a vacancy wasn't tried, and a large one may lie lower there. Nor was it tried on the sites of the TiN or inside that, where it may lie lower. Relaxations ran to 0.015 eV/Å, looser than the program's default, on 6 k-points with a Gaussian smearing of 0.25 eV. Each energy is a single point on 35 k-points, at a smearing of 0.15 eV, with a search for lower electronic states, extrapolated to no smearing. In those the program solves a few k-points and interpolates to the rest, which isn't its default, and the search's trials take a coarser mesh. The other cells' meshes are about as dense. The other methods are such single points on r²SCAN's lowest structures, scaled to their own volume of Cu: PBEsol (480 eV, lengths × 0.9964) and RPBE (480 eV, lengths × 1.0269). Neighbours are an element's atoms up to 1.25 times as far as its nearest. A Bader charge is left out where the program warned that the basins are ill-defined. A segregation energy is a form's energy less that of the guest's lowest form in the perfect crystal, so a negative one means that the interface binds it. Whether the guest would dissolve or precipitate isn't tested.", "known_errors": "In our tests on 6 cases at interfaces, twice the area moved the lowest segregation energy by 0.04 eV on average (8% of the mean size, and at most 0.11 eV), and the change in the work of separation by 0.07 eV on average (8% of the mean size, and at most 0.18 eV). Harder searches on other potentials found a form over 0.05 eV lower, in the bulk or at the interface, in none of 20 random cases, and on the faces in 4 of 20. None of those tests had a compound wire or SiO2. ", "lab_check": "Too few measurements could be compared to pass or fail our segregation energies at interfaces. Against the only one, a loosely measured enthalpy at Al's interface with Al₂O₃, r²SCAN bound the guest too weakly, by 57% of the measured size.", "clean_interface": {"method": "r²SCAN", "surface_cells_of_wire_and_partner": [4, 3], "angle_between_their_shortest_lattice_vectors_deg": 30.0, "wire_strain_percent": 0, "partner_principal_strains_percent": [-2.4, -2.4], "wire_thickness_A": 14.7, "partner_thickness_A": 9.6, "wire_atoms_in_a_full_layer": 12, "wire_atoms_added_at_the_interface": 0, "wires_outer_layers": [{"atoms": 12, "spacing_from_the_partners_first_layer_A": 2.27}], "pairs_across_the_interface": {"Cu-N": {"shortest_A": 3.52}, "Cu-Ti": {"shortest_A": 2.5, "within_3.5_A": {"pairs_per_nm2": 54.2, "mean_A": 2.87}}}, "work_of_separation_J_m2": 3.65, "work_of_parting_one_layer_within_the_wire_J_m2": 3.0, "found_by": "learned potentials' searches over translations and the number of the wire's atoms, with the lowest forms relaxed in r²SCAN. The orientation and termination were chosen, and the interface was kept sharp."}, "in_the_perfect_crystal": [{"form": "in place of Cu", "r²SCAN": {"site_without_the_guest": {"neighbours": "12 Cu at a mean 2.53 Å", "Voronoi_volume_A3": 11.4}, "guest_to_neighbours_A": {"Cu": [2.55, 2.55, 2.56, 2.56, 2.56, 2.56, 2.57, 2.57, 2.57, 2.57, 2.57, 2.57]}, "guest_Voronoi_volume_A3": 11.9, "largest_move_of_the_host_A": 0.04, "guest_Bader_charge_e": -0.75, "guest_Hirshfeld_moment_muB": 0.0}, "PBEsol": {"guest_Hirshfeld_moment_muB": 0.0}, "RPBE": {"guest_Hirshfeld_moment_muB": 0.0}}, {"form": "interstitial", "r²SCAN": {"nearest_site_of_the_clean_cell_A": 1.49, "guest_to_neighbours_A": {"Cu": [2.08, 2.13, 2.13, 2.14, 2.14, 2.23]}, "guest_Voronoi_volume_A3": 9.6, "largest_move_of_the_host_A": 0.59, "guest_Bader_charge_e": -0.79, "guest_Hirshfeld_moment_muB": 0.0, "above_the_lowest_eV": 1.96}}], "at_the_interface": [{"form": "in place of Cu, 0.7 Å from the plane (the roomiest site)", "such_places_per_nm2": 13.55, "r²SCAN": {"site_without_the_guest": {"neighbours": "9 Cu at a mean 2.54 Å and 2 Ti at a mean 2.81 Å", "Voronoi_volume_A3": 12.5}, "guest_off_that_site_A": 0.63, "guest_to_neighbours_A": {"Cu": [2.17, 2.44, 2.44, 2.68], "Ti": [2.32, 2.58, 2.62]}, "guest_Voronoi_volume_A3": 13.0, "largest_move_of_the_host_A": 0.18, "guest_Hirshfeld_moment_muB": 0.0, "segregation_energy_eV": -1.16}, "PBEsol": {"guest_Hirshfeld_moment_muB": 0.0}, "RPBE": {"guest_Hirshfeld_moment_muB": 0.0}}, {"form": "in place of Cu, 1.1 Å from the plane", "such_places_per_nm2": 4.52, "r²SCAN": {"site_without_the_guest": {"neighbours": "9 Cu at a mean 2.55 Å and 3 Ti at a mean 2.75 Å", "Voronoi_volume_A3": 12.3}, "guest_off_that_site_A": 0.37, "guest_to_neighbours_A": {"Cu": [2.39, 2.4, 2.41, 2.75, 2.75, 2.77], "Ti": [2.47, 2.48, 2.48]}, "guest_Voronoi_volume_A3": 12.5, "largest_move_of_the_host_A": 0.09, "guest_Bader_charge_e": -1.15, "guest_Hirshfeld_moment_muB": 0.0, "segregation_energy_eV": -1.1}}, {"form": "interstitial, 0.6 Å from the plane", "such_places_per_nm2": 4.52, "r²SCAN": {"nearest_site_of_the_clean_cell_A": 1.55, "guest_to_neighbours_A": {"Cu": [2.19, 2.19, 2.2, 2.51, 2.74], "Ti": [2.46, 2.46, 2.47]}, "guest_Voronoi_volume_A3": 11.0, "largest_move_of_the_host_A": 0.7, "guest_Bader_charge_e": -1.11, "guest_Hirshfeld_moment_muB": 0.0, "segregation_energy_eV": -0.71}}, {"form": "interstitial, 0.5 Å from the plane", "such_places_per_nm2": 4.52, "r²SCAN": {"nearest_site_of_the_clean_cell_A": 1.6, "guest_to_neighbours_A": {"Cu": [2.12, 2.12, 2.12], "Ti": [2.4, 2.4, 2.4]}, "guest_Voronoi_volume_A3": 11.0, "largest_move_of_the_host_A": 0.53, "guest_Bader_charge_e": -1.12, "guest_Hirshfeld_moment_muB": 0.0, "segregation_energy_eV": -0.5}}, {"form": "near a site of Cu, whose atom it has pushed into a hole, 0.7 Å from the plane", "such_places_per_nm2": 13.55, "r²SCAN": {"site_without_the_guest": {"neighbours": "9 Cu at a mean 2.54 Å and 2 Ti at a mean 2.81 Å", "Voronoi_volume_A3": 12.5}, "guest_off_that_site_A": 0.8, "guest_to_neighbours_A": {"Cu": [2.28, 2.31, 2.41, 2.45, 2.51, 2.51], "Ti": [2.42, 2.48, 2.66], "N": [3.07]}, "guest_Voronoi_volume_A3": 11.5, "largest_move_of_the_host_but_for_the_pushed_atom_A": 0.89, "guest_Bader_charge_e": -1.06, "guest_Hirshfeld_moment_muB": 0.0, "segregation_energy_eV": -0.42}}, {"form": "in place of Cu, 3.2 Å from the plane", "such_places_per_nm2": 13.55, "r²SCAN": {"site_without_the_guest": {"neighbours": "12 Cu at a mean 2.54 Å", "Voronoi_volume_A3": 11.5}, "guest_to_neighbours_A": {"Cu": [2.38, 2.46, 2.47, 2.5, 2.53, 2.54, 2.57, 2.61, 2.66, 2.69, 2.76, 2.77]}, "guest_Voronoi_volume_A3": 12.0, "largest_move_of_the_host_A": 0.15, "guest_Bader_charge_e": -0.76, "guest_Hirshfeld_moment_muB": 0.0, "segregation_energy_eV": -0.19}}, {"form": "in place of Cu, 3.2 Å from the plane (the tightest site)", "such_places_per_nm2": 4.52, "r²SCAN": {"site_without_the_guest": {"neighbours": "12 Cu at a mean 2.53 Å", "Voronoi_volume_A3": 11.4}, "guest_to_neighbours_A": {"Cu": [2.5, 2.51, 2.51, 2.54, 2.55, 2.55, 2.59, 2.59, 2.59, 2.6, 2.6, 2.61]}, "guest_Voronoi_volume_A3": 11.9, "largest_move_of_the_host_A": 0.05, "guest_Bader_charge_e": -0.76, "guest_Hirshfeld_moment_muB": 0.0, "segregation_energy_eV": -0.04}}], "lowest_form": {"segregation_energy_eV": {"r²SCAN": -1.16, "PBEsol": -1.09, "RPBE": -1.15}, "agreement": "The methods agree on the sign. In r²SCAN, PBEsol and RPBE the interface binds the guest. They span 0.07 eV, or 6% of the largest."}, "cohesion": {"method": "The cell is parted between its two materials by 13 Å of vacuum, with a dipole correction, and relaxed. The change in the work of separation is the guest's energy on the faces less that in its lowest form at the interface (Rice and Wang's measure), so a positive one strengthens it and a negative one embrittles it. This is ideal brittle parting, with no plasticity, and it matters only as far as the guest gathers there. r²SCAN relaxed 6 of the potential's forms on the faces. The two materials stay joined at the cell's second interface.", "lab_check": "This sort missed its lab check, of the sign of a guest's effect on adhesion. With the guest in the lowest form that counted on either face, r²SCAN (in some cases r²SCAN+rVV10) had the right sign in 12 of 13 cases where it lowers a measured adhesion, and in 6 of 11 where it raises one (3 of 11 before we found values on oxides' faces unsound, and stopped counting them). With the guest kept on the wire's face those were 9 of 13 and 9 of 11. Most of the measurements are loose, and a bare face can be far more reactive than a real one.", "doubts": ["Some of these results are doubtful; see the notes after them."], "with_the_guest_on_the_face_of_the_wire": {"form": "added, 1.7 Å beyond the outermost plane of the face of Cu", "r²SCAN": {"guest_to_neighbours_A": {"Cu": [2.21, 2.21, 2.21]}, "largest_move_of_the_host_A": 0.12, "guest_Bader_charge_e": -0.64, "guest_Hirshfeld_moment_muB": 0.0, "change_in_work_function_eV": 0.3, "segregation_energy_eV": -2.21}, "PBEsol": {"guest_Hirshfeld_moment_muB": 0.0}, "RPBE": {"guest_Hirshfeld_moment_muB": 0.0}, "change_in_work_of_separation_eV_per_guest": {"r²SCAN": -1.05, "PBEsol": -0.87, "RPBE": -0.85}, "at_this_coverage": {"r²SCAN": {"J_m2": -0.25, "percent_of_the_clean_work": -6.9}}, "agreement": "The methods agree on the sign. In r²SCAN, PBEsol and RPBE it lowers the work of this parting, which isn't the easiest. They span 0.20 eV, or 19% of the largest."}, "with_the_guest_on_the_face_of_the_other_material": {"form": "added, 1.8 Å beyond the outermost plane of the face of TiN", "r²SCAN": {"guest_to_neighbours_A": {"Ti": [2.42, 2.42, 2.42]}, "largest_move_of_the_host_A": 0.02, "guest_Bader_charge_e": -1.22, "guest_Hirshfeld_moment_muB": 0.12, "change_in_work_function_eV": 0.14, "segregation_energy_eV": -4.32}, "PBEsol": {"guest_Hirshfeld_moment_muB": 0.04}, "RPBE": {"guest_Hirshfeld_moment_muB": 0.07}, "change_in_work_of_separation_eV_per_guest": {"r²SCAN": -3.16, "PBEsol": -2.99, "RPBE": -3.03}, "at_this_coverage": {"r²SCAN": {"J_m2": -0.76, "percent_of_the_clean_work": -20.9}}, "agreement": "The methods agree on the sign. In r²SCAN, PBEsol and RPBE it lowers the work of separation of the interface. They span 0.17 eV, or 5% of the largest."}, "notes_on_the_results": {"doubts": ["In r²SCAN, PBEsol and RPBE, on the faces, the cell without the guest is magnetic, and the guest can change its moments.", "The clean Cu parts more easily within itself, so this isn't where the joint would break, and its own atoms may also gain by staying on the other face."]}}, "structure": {"about": "The lowest form at the interface, relaxed in r²SCAN, in Å, from the guest outwards. The interface is normal to z.", "cell": [[7.585, 4.379, 0.0], [-7.585, 4.379, 0.0], [0.0, 0.0, 24.258]], "atoms": "S 0.00 0.00 0.00; Cu 2.14 -0.03 -0.40; Ti -1.44 -0.04 1.82; Cu 0.58 -2.32 -0.49; Cu 0.60 2.33 -0.45; Ti 1.13 1.39 1.86; Ti 1.13 -1.47 1.85; Cu 0.65 0.71 -2.50; Cu -1.99 2.08 -0.46; Cu -1.98 -2.14 -0.46; Cu -0.63 -1.50 -2.57; N 0.27 -0.04 3.04; Cu -3.18 -0.03 -0.37; Cu -1.89 0.69 -2.54; Cu 1.91 -1.49 -2.56; Ti -1.39 2.91 1.85; Ti -1.40 -2.98 1.85; Cu 3.13 2.12 -0.48; Cu 3.13 -2.17 -0.47; Cu -0.65 2.90 -2.51; N -2.24 1.43 3.01; N -2.24 -1.51 3.01; Ti 3.63 -0.04 1.87; Cu 3.20 0.68 -2.55; N 0.28 2.87 3.00; N 0.28 -2.95 3.00; Cu 1.90 2.89 -2.55; Cu -3.17 -1.47 -2.54; N 2.82 1.43 3.00; N 2.82 -1.50 3.00; Ti -0.57 1.43 4.23; Ti -0.56 -1.50 4.23; Cu 0.66 -3.70 -2.54; Ti -3.90 1.40 1.84; Ti -3.90 -1.48 1.84; Cu 4.57 -0.03 -0.45; Ti 1.97 -0.04 4.24; Cu 0.66 -0.75 -4.59; Cu -0.61 1.43 -4.57; Cu -1.88 -0.75 -4.59; Cu -4.38 0.72 -2.54; Cu 1.92 1.43 -4.59; Ti -3.09 -0.04 4.22; Cu 4.44 -1.48 -2.54; Ti 1.97 2.88 4.22; Cu -0.60 -2.95 -4.61; Ti 1.97 -2.96 4.21; Cu -5.58 -0.01 -0.49; N -4.78 -0.04 2.98; Cu 3.19 -0.76 -4.61; N -1.41 -0.04 5.50; Cu -3.14 1.44 -4.61; N 1.12 1.42 5.50; Cu 1.93 -2.95 -4.60; N 1.12 -1.50 5.49; Cu 0.65 3.62 -4.60; N 5.33 -0.04 3.01; Cu 5.74 0.73 -2.53; Ti 4.49 1.42 4.23; Ti 4.49 -1.50 4.23; N -1.41 2.88 5.50; N -1.41 -2.96 5.50; Cu -4.41 -0.76 -4.60; Cu 4.45 1.44 -4.60; N 3.65 -0.04 5.50; Cu -0.60 -0.03 -6.65; Ti -6.50 -0.04 1.83; Ti 0.27 -0.04 6.77; N -3.94 1.42 5.49; N -3.93 -1.49 5.49; Cu 1.93 -0.03 -6.65; Cu 6.96 -0.01 -0.36; Cu 0.66 2.16 -6.65; Cu 0.67 -2.22 -6.65; Cu -1.86 2.16 -6.64; Cu -1.86 -2.22 -6.65; Ti -2.25 1.43 6.77; Ti -2.25 -1.50 6.77; Cu -3.13 -0.03 -6.65; Ti 0.28 2.88 6.77; Cu 5.71 -0.74 -4.59; Ti 0.28 -2.95 6.77; Ti 2.81 1.43 6.77; Ti 2.81 -1.50 6.77; Cu 3.19 2.16 -6.65; Cu 3.19 -2.22 -6.66; Cu 4.46 -0.03 -6.66; N -0.57 1.42 8.00; N -0.57 -1.49 8.00; N 1.96 -0.03 7.96; Ti 7.03 -0.04 4.23; Ti -4.79 -0.04 6.76; N -6.46 -0.04 5.49; N -3.10 -0.03 7.96; Ti 5.33 -0.04 6.77; N 1.96 2.88 8.00; Cu -5.66 -0.03 -6.66; N 1.96 -2.95 8.00; Cu 0.67 0.69 -8.71; Cu -0.59 -1.49 -8.72; Cu -1.86 0.70 -8.71; Cu 1.94 -1.49 -8.71; Cu -0.58 2.89 -8.71; Ti -1.44 -0.03 9.14; N 4.49 1.42 8.00; N 4.49 -1.49 8.00; Cu 3.20 0.70 -8.71; Ti 1.13 1.40 9.14; Ti 1.13 -1.47 9.14; Cu -3.11 -1.49 -8.71; Cu 1.94 2.88 -8.72; Cu 0.67 -3.67 -8.71; Cu 6.98 -0.03 -6.66; Ti -1.40 2.91 9.14; Ti -1.40 -2.98 9.14; Cu -4.39 0.69 -8.71; Ti 3.61 -0.03 9.14; Cu 4.47 -1.50 -8.72; Ti -3.92 1.40 9.14; Ti -3.92 -1.47 9.14; Cu 5.73 0.70 -8.71; N 7.02 -0.03 7.96; Cu 0.71 -0.78 -10.77; Cu -0.58 1.43 -10.77; Cu -1.84 -0.73 -10.77; Cu 1.92 1.42 -10.77; Cu -0.61 -2.96 -10.78; Ti -6.50 -0.03 9.14; Cu 3.22 -0.73 -10.77; Cu -3.14 1.42 -10.77; Cu 1.95 -2.95 -10.77; Cu 0.69 3.65 -10.77; Cu -0.43 -0.03 11.42; Cu 1.96 -0.03 11.35; Cu -4.35 -0.79 -10.77; Cu 0.63 2.27 11.42; Cu 0.63 -2.34 11.42; Cu 4.48 1.43 -10.77; Cu -1.90 2.04 11.42; Cu -3.10 -0.03 11.35; Cu -1.90 -2.11 11.42; Cu 3.16 2.04 11.42; Cu 3.15 -2.11 11.42; Cu 5.76 -0.79 -10.77; Cu 4.62 -0.03 11.42; Cu -5.49 -0.03 11.42; Cu 7.02 -0.03 11.35"}, "run_times": ["relaxations with the learned potential PET-MAD, which propose the guest's sites, 3 runs (108 to 147 atoms): 130 to 341 s each on 16 vCPUs (AMD EPYC, Intel Xeon).", "r²SCAN relaxation, 16 runs (108 to 148 atoms): 95 to 1,535 s each on 8 vCPUs (AMD EPYC, Intel Xeon).", "r²SCAN single point, with a search for lower electronic states, in the DFT code, 13 runs (108 to 148 atoms): 35 to 212 s each on one H200.", "r²SCAN single point, with a search for lower electronic states, in the DFT code, 3 runs (109 to 148 atoms): 36 to 189 s each on one H100.", "PBEsol stresses of the perfect crystal, for its lattice, in the DFT code (1 atoms): 4 s on 16 vCPUs (AMD EPYC).", "PBEsol single point, with a search for lower electronic states, in the DFT code, 7 runs (108 to 148 atoms): 22 to 76 s each on one H200.", "RPBE stresses of the perfect crystal, for its lattice, in the DFT code (1 atoms): 5 s on 16 vCPUs (AMD EPYC).", "RPBE single point, with a search for lower electronic states, in the DFT code, 6 runs (108 to 148 atoms): 25 to 88 s each on one H200.", "RPBE single point, with a search for lower electronic states, in the DFT code, 2 runs (108 to 148 atoms): 30 to 88 s each on one H100.", "r²SCAN relaxation, 3 runs (147 atoms): 38 to 54 s each on one H100.", "r²SCAN relaxation, in which at least one calculation stopped for want of memory, 4 runs: 1,115 to 3,962 s each on 16 vCPUs (AMD EPYC, Intel Xeon).", "r²SCAN relaxation, 2 runs (148 atoms): 747 to 1,651 s each on 32 vCPUs (Intel Xeon).", "r²SCAN relaxation, 3 runs (147 to 148 atoms): 35 to 46 s each on one H200.", "PBEsol single point, with a search for lower electronic states, in the DFT code (148 atoms): 80 s on one H100."]}